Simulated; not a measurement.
{"formula": "C18H17BrOTi", "space_group": "P-1", "property": "orbital make-up of the electronic states", "method": {"name": "r²SCAN+rVV10, with Löwdin's projections of the states", "program": "our DFT code", "known_error": "In our tests on 61 crystals, our DFT code and VASP agreed within 0.05 eV on a centre and 1 point on a share nine times in ten, but another choice of orbitals often changes a share by 10 to 60% of itself, and typically moves a centre by 0.1 eV, or by 0.3 for an early metal's d and 0.7 for a metal's p."}, "notes": ["Our DFT code projects the states on free atoms' orbitals, made orthogonal by Löwdin's method, and our own script averages over energy, so counts and shares are approximate.", "A shell's centre is the mean energy of the middle 80% of its filled states, over all its element's atoms, and its marks are the means around their 10% and 90% points. Its count includes its share of the bonds, so a formally empty shell has one too.", "What a shell has below the lowest energy that is counted, as in the 2s bands of N, O and F, is left out, so its count can be short.", "Energies are from the valence-band top, and states are counted down to −12 eV. A shell may have gaps between its marks, so its centre is a mean and needn't be a level. Weight in a distant band can pull a mark far out, and the centre too.", "The shares of the highest filled and the lowest empty state are means over any states that are degenerate with them. Those within 0.3 eV can differ, since a flatter band nearby can outweigh that state.", "The rest of the states lies in shells that aren't named, such as most elements' outer s, or in no orbital, as between the atoms. Most metals' empty p shells aren't projected on, so their neighbours' counts and shares take in part of that weight.", "These states are calculated without spin–orbit coupling, which would split Br 4p.", "The remaining notes are on the crystal's structure and ground state.", "In a crystal of molecules, the gap in r²SCAN+rVV10 was typically 35 to 45% narrower than by G₀W₀ in our tests."], "structure": {"cell": {"a": 7.611, "b": 9.703, "c": 10.986, "alpha": 80.65, "beta": 68.13, "gamma": 89.34}, "sites": [["Ti", "2i", 0.0864, 0.2146, 0.1533], ["H", "2i", -0.0272, 0.6107, 0.3425], ["H", "2i", 0.0202, 0.3276, 0.8938], ["H", "2i", 0.1681, 0.0599, 0.7354], ["H", "2i", 0.1875, 0.8906, 0.5644], ["H", "2i", 0.1699, 0.1755, 0.41], ["H", "2i", 0.1418, 0.7756, 0.4161], ["H", "2i", 0.1911, 0.5127, 0.9739], ["H", "2i", 0.1901, 0.0824, 0.9091], ["H", "2i", 0.1963, 0.9118, 0.1196], ["H", "2i", 0.3624, 0.2711, 0.5924], ["H", "2i", 0.407, 0.0616, 0.2099], ["H", "2i", 0.3874, 0.4898, 0.657], ["H", "2i", 0.424, 0.7491, 0.5395], ["H", "2i", 0.4707, 0.3834, 0.0365], ["H", "2i", 0.4748, 0.1238, 0.9887], ["H", "2i", 0.4487, 0.3493, 0.264], ["H", "2i", 0.5154, 0.1386, 0.6154], ["C", "2i", 0.0481, 0.0146, 0.7239], ["C", "2i", 0.0586, 0.9246, 0.6329], ["C", "2i", 0.1068, 0.375, 0.2487], ["C", "2i", 0.1131, 0.5899, 0.3428], ["C", "2i", 0.1287, 0.114, 0.3505], ["C", "2i", 0.1394, 0.3087, 0.9235], ["C", "2i", 0.1438, 0.9714, 0.1999], ["C", "2i", 0.1997, 0.4693, 0.2984], ["C", "2i", 0.2277, 0.4054, 0.9672], ["C", "2i", 0.2072, 0.6808, 0.3852], ["C", "2i", 0.2275, 0.1796, 0.9315], ["C", "2i", 0.2542, 0.051, 0.2459], ["C", "2i", 0.3768, 0.2002, 0.9751], ["C", "2i", 0.3744, 0.3379, 0.0008], ["C", "2i", 0.3797, 0.4414, 0.2997], ["C", "2i", 0.3882, 0.6538, 0.3864], ["C", "2i", 0.4718, 0.5323, 0.3443], ["C", "2i", 0.5104, 0.2462, 0.5685], ["O", "2i", 0.0571, 0.6165, 0.7486], ["Br", "2i", 0.2575, 0.8073, 0.8657]], "relaxed_in": "r²SCAN+rVV10", "starting_structure": "a measured one from the Crystallography Open Database"}, "values": {"filled_shells": {"Ti 3d": {"electrons_per_atom": 2.5, "centre_eV": -1.25, "lower_mark_eV": -4.6, "upper_mark_eV": -0.1}, "H 1s": {"electrons_per_atom": 0.7, "centre_eV": -6.03, "lower_mark_eV": -9.2, "upper_mark_eV": -3.8}, "C 2p": {"electrons_per_atom": 2.8, "centre_eV": -4.77, "lower_mark_eV": -8.9, "upper_mark_eV": -1.2}, "O 2p": {"electrons_per_atom": 4.5, "centre_eV": -4.95, "lower_mark_eV": -7.7, "upper_mark_eV": -0.7}, "Br 4p": {"electrons_per_atom": 5.6, "centre_eV": -1.15, "lower_mark_eV": -2.1, "upper_mark_eV": -0.2}}, "shares_within_0.3_eV_of_the_valence_band_top_percent": {"C 2p": 39, "Br 4p": 30, "Ti 3d": 17, "O 2p": 10, "H 1s": 1, "the rest": 3}, "shares_within_0.3_eV_of_the_conduction_band_bottom_percent": {"C 2p": 79, "O 2p": 14, "H 1s": 2, "Ti 3d": 1, "the rest": 3}, "shares_of_the_highest_filled_state_percent": {"C 2p": 33, "Ti 3d": 24, "Br 4p": 21, "O 2p": 17, "H 1s": 1, "the rest": 5}, "shares_of_the_lowest_empty_state_percent": {"C 2p": 77, "O 2p": 16, "H 1s": 3, "Ti 3d": 1, "the rest": 3}}, "ground_state": {"method": "r²SCAN+rVV10", "program": "our DFT code", "energy_above_hull_meV_per_atom": 202, "magnetic_order": "none"}, "notes_on_the_results": {"notes": ["The remaining notes are on the crystal's structure and ground state.", "Its volume ends 6% smaller than in the measured structure from which it began. The calculation leaves out thermal and zero-point expansion."]}, "run_times": {"this_property": ["Our DFT code, r²SCAN+rVV10 single point with density of states (76 atoms, 36 k-points, 288-point k-mesh for the density of states): 4.2 min on 16 vCPUs (Intel Xeon)."]}}